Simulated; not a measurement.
{"formula": "Y2Mo3O12", "space_group": "P-42_1m", "property": "point defect", "of": {"defect": "interstitial H"}, "method": {"name": "r²SCAN supercell at one k-point, searched from several starting structures in PBEsol, corrected for its size, and set against HSE06's band edges", "program": "VASP 6.6.1, with our DFT code for the band edges and the permittivity, and pydefect 0.10.1 for the correction"}, "notes": ["Charges from +1 to −1 were calculated, in a supercell of 68 atoms whose images lie 10.4 Å apart. There, at one mean-value k-point, away from Γ, VASP relaxed eleven defect structures with PBEsol, and then, with r²SCAN, the best at each charge that the defect held. A relaxation stops, often at its first step in the second functional, once it is predicted to gain under 4 meV more in the first or 8 meV in the second, and that gain is counted. One that runs out of steps may have up to 50 meV left. The size correction (after Kumagai and Oba) uses a static permittivity of 8.0 to 8.3 by axis.", "Only its likeliest places were calculated, so a lower one may have been missed. Only the nearest neighbours are listed, so longer bonds may be left out. In such a compound of Mo, HSE06's gap may be too wide as well as too narrow, and the levels' depths err with it. The edges' error also passes into the formation energies of charged states, and of those with a shallow or localised carrier.", "The remaining notes are on the crystal's structure and ground state.", "A real form can lie above another if it is made at high pressure or temperature. DFT can also misrank two forms, as r²SCAN puts rutile above anatase, and hcp Co above bcc.", "In a wide-gap oxide of Ti, V, Nb, Ta, Mo or W, the gap in r²SCAN is typically 0 to 15% below the measured edge of absorption, by our tests."], "caution": "Some of these results are doubtful; see the notes after them.", "structure": {"cell": {"a": 7.366, "c": 10.569}, "sites": [["Y", "4e", 0.1865, 0.6865, 0.2615], ["Mo", "2a", 0, 0, 0], ["Mo", "4e", 0.2069, 0.7069, 0.6444], ["O", "4e", 0.1946, 0.6946, 0.4789], ["O", "4e", 0.3734, 0.8734, 0.6904], ["O", "8f", 0.0045, 0.225, 0.704], ["O", "8f", 0.0407, 0.8095, 0.0967]], "relaxed_in": "r²SCAN", "starting_structure": "a calculated one from the Materials Project"}, "values": {"host_band_gap_eV": 5.02, "stable_charges": [1, 0], "further_charges_may_be_stable": true, "transition_levels": [{"charges": "+1/0", "above_valence_band_eV": 3.32, "below_conduction_band_eV": 1.7, "kind": "electron localised at the defect"}], "formation_energy_with_fermi_level_at_valence_band_top_eV": {"+1": -2.38, "0": 0.93, "-1": 6.48}, "formation_energy_with_fermi_level_in_mid_gap_eV": 0.13, "growth_for_these_energies": {"favours_the_defect": "most", "chemical_potentials_from_elements_at_0_K_eV": {"H": -0.71}, "in_equilibrium_with": ["H₂ gas at 1000 K and 1 bar"]}, "unpaired_electrons": {"+1": 0, "0": 1}, "capture_of_a_carrier": {"charge_before": 0, "captures": "hole", "zero_phonon_line_eV": 3.32, "relaxation_energy_eV": 1.27, "mean_phonon_energy_meV": 82, "huang_rhys_factor": null, "classical_barrier_to_nonradiative_capture_eV": 0.83, "emission_peak_if_radiative_eV": 2.05, "emission_width_at_300_K_eV": 0.79}}, "ground_state": {"method": "r²SCAN", "program": "our DFT code", "energy_above_hull_meV_per_atom": 8, "magnetic_order": "none"}, "notes_on_the_results": {"notes": ["Aligned by the mean electrostatic potential, HSE06's valence-band top lies 0.70 eV below r²SCAN's, and its conduction-band bottom 0.36 eV above r²SCAN's, whose gap is 3.96 eV with the supercell's settings. Unless it is said below, a deep level stays put while those edges move, so its depth changes by that edge's shift.", "At the level (+1/0) the electron is localised on a single Mo (one with 4 O neighbours). Its energy is taken from the orbital that it fills, in the distorted cell with that orbital empty, since r²SCAN would spread it out, and moves with the conduction-band bottom from r²SCAN to HSE06. It isn't known whether the defect can turn negative, since no starting structure put a second electron into the first one's distortion.", "At a charge of +1, it has 1 O at 1.06 Å. At a charge of 0 the defect has the localised electron. 70% of its orbital is on one Mo, with 14% on one O nearby. The Mo's 4 bonds to O, of 1.73 to 1.88 Å, lengthen by between 0.03 and 0.09 Å. The Mo moves 0.19 Å relative to those neighbours. Farther out, one H at 2.63 Å moves most, by 0.49 Å.", "At a charge of −1 it or the atoms near it can rearrange, but the best such structure that was found misses being stable by 0.52 eV where it comes nearest: it has 1 Mo at 1.91 Å, 1 Y at 2.20 Å and 1 O at 2.25 Å.", "At a charge of 0 the defect can capture a hole from the valence-band top, which frees 3.32 eV. The atoms then move, by 3.9 amu^½ Å in mass-weighted distance, and give 1.27 eV to phonons, so the emission peaks at 2.05 eV. Of that relaxation, 0.35 eV is the correction for the cell's size, mostly for the ions' polarisation beyond it. The motion and its forces are only those within the cell. By the forces that set off that motion, the phonons' mean energy is 82 meV, and so the Huang–Rhys factor is 16. That makes the band 0.76 eV wide at half its height in the cold, and 0.79 eV at 300 K. The two states' parabolas cross 0.83 eV up, which is the classical barrier to capture without light. Any error in HSE06's gap passes into these energies. Stiff modes rule the phonons' mean energy, and far softer ones the atoms' motion, so that Huang–Rhys factor can't be trusted. The hole is taken from its band's edge, though by this method it first traps itself in this crystal, by 0.69 eV, which would lower the zero-phonon line by as much. In our tests in GaN, this method's emission peaks were 0.15 to 0.9 eV too low.", "By this method an electron also traps itself in the perfect crystal, by 0.67 eV, so no more than the rest of its depth binds it to the defect.", "H₂ is taken as no richer than at 1000 K and 1 bar, and all else is at 0 K. Steam and hydrogen's other gaseous compounds are counted only as solids at 0 K, so in a crystal that hydrogen reduces easily the true formation energy is higher. With the Fermi level less than 2.38 eV above the valence-band top its energy is below zero, so it would form until it had pushed the Fermi level back.", "The remaining notes are on the crystal's structure and ground state.", "The crystal lies 8 meV per atom above another structure of this formula, one built by analogy with a form of Sm₂Mo₃O₁₂, in space group C2/c."], "on_the_method": {"known_error": "This sort of defect wasn't checked systematically, but donors' levels deeper than 0.1 eV were 0.4 eV from measured ones on average, and anion vacancies' 0.6 eV; formation energies were 0.5 eV off for Schottky and Frenkel pairs, nearly all in halides, and a like calculation of neutral oxygen vacancies was 0.8 eV off."}}, "run_times": {"this_property": ["Our DFT code, r²SCAN single point (34 atoms, 3×3×3 k-mesh): 24 s on 4 vCPUs (Intel Xeon).", "Our DFT code, HSE06 single point with band energies (34 atoms, 8 k-points, bands at 1 k-point): 2.3 min on 16 vCPUs (Intel Xeon).", "Our DFT code, r²SCAN single point with band energies (34 atoms, 32 k-points, bands at 4 k-points): 42 s on 4 vCPUs (Intel Xeon).", "Our DFT code, r²SCAN DFPT Γ-point phonons, permittivity and Born charges with their ground state (34 atoms, 3×3×3 k-mesh, further k-points of its own for the field's response): 1.7 min on 16 vCPUs (AMD EPYC).", "pydefect, finite-size charge corrections, 19 runs: 2 s each on 4 vCPUs (Intel Xeon), summing to 38 s.", "Its runs, timed or not, include those on the perfect crystal, and any on an element, but not those behind its hull of competing phases."]}}